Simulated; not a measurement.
{"formula": "LaGaO3", "space_group": "Pnma", "property": "relaxed structure and ground state", "method": {"name": "vdW-DF3-opt2", "program": "VASP 6.6.1", "in_general": "The crystal is relaxed with density functional theory in VASP, a plane-wave PAW code, using vdW-DF3-opt2, a nonlocal van der Waals functional, with spin. DFT starts from a learned potential's guess (PET-MAD or PET-OMat) where that lies near the starting structure, and from the starting structure too where the guess goes far. A few collinear magnetic orders are tried wherever a moment survives, and the relaxation keeps the starting symmetry unless such an order lowers it. All this is at 0 K, for perfectly ordered crystals, without zero-point energy, spin–orbit coupling or a Hubbard U. VASP gives the energies, forces and stresses, and our own optimiser moves the atoms and the cell, with the stress corrected for the finite cutoff."}, "structure": {"cell": {"a": 5.525, "b": 7.812, "c": 5.532}, "sites": [["La", "4c", 0.0279, 0.25, 0.4936], ["Ga", "4a", 0, 0, 0], ["O", "4c", -0.0117, 0.25, 0.9267], ["O", "8d", 0.2191, 0.5394, 0.7198]], "relaxed_in": "vdW-DF3-opt2", "starting_structure": "a measured one from the Crystallography Open Database", "before_relaxation": {"space_group": "Pnma", "cell": {"a": 5.49, "b": 7.771, "c": 5.523}, "sites": [["La", "4c", 0.0175, 0.25, 0.4964], ["Ga", "4a", 0, 0, 0], ["O", "4c", 0.005, 0.25, 0.9335], ["O", "8d", 0.219, 0.5371, 0.72]]}}, "values": {"volume_Å3_per_atom": 11.94, "density_g_per_cm3": 7.14, "formation_energy_eV_per_atom": -2.889, "band_gap_eV": 3.55, "least_direct_gap_eV": 3.66, "magnetic_order": "none"}, "measured": ["Measured at an unlisted temperature: a = 5.490 Å, b = 7.771 Å and c = 5.523 Å (Vasylechko et al., Materials Research Bulletin 35, 333, 2000; COD 1526869). The relaxed volume is 1.3% larger. In the measured cell, the relaxed fractional coordinates put every atom within 0.10 Å of its measured place."], "notes_on_the_results": {"notes": ["Relaxed LaGaO₃: space group Pnma, 20 atoms in the primitive cell, 11.94 Å³ per atom, 7.14 g/cm³", "Neighbours: La has 9 O at 2.41 to 3.01 Å [1 more O at 3.14 Å]. Ga has 6 O (2 at 1.99 and 4 at 2.00 Å) [GaO₆ octahedron]. O1 has 2 Ga at 2.00 Å (156° apart) and 3 La (1 at 2.41, 1 at 2.58 and 1 at 3.01 Å). O2 has 2 Ga at 1.99 and 2.00 Å (157° apart) and 3 La (1 at 2.44, 1 at 2.64 and 1 at 2.79 Å). The shortest La–Ga distance is 3.26 Å, La–La 3.86 Å and Ga–Ga 3.91 Å.", "Formation energy: −2.889 eV per atom, from double hcp La (space group P6_3/mmc), α-Ga (space group Cmce) and O₂ molecules.", "Magnetism: no moments survive from a start with parallel spins.", "Band gap (vdW-DF3-opt2): 3.55 eV, indirect, from the zone-boundary point k = (0.5, 0, 0.5) to Γ. The least direct gap is 3.66 eV, at Γ. Here k is in the reciprocal axes of the conventional cell."]}, "run_times": {"this_calculation": ["VASP, vdW-DF3-opt2 single point, 2 runs (20 atoms): 2.3 min (96 k-points) and 2.6 min (24 k-points, spin-polarised, light settings) on 32 vCPUs.", "The learned potential PET-OMat, finite-difference Hessian to precondition DFT's relaxation (20 atoms): 13 s on 4 vCPUs (Intel Xeon).", "VASP, vdW-DF3-opt2 relaxation (20 atoms, 24 k-points, 7 steps): 8.4 min on 32 vCPUs (Intel Xeon).", "VASP, vdW-DF3-opt2 single point with band energies (20 atoms, 36 k-points, bands at 89 k-points): 5.5 min on 32 vCPUs (AMD EPYC).", "Together these used 10 vCPU-hours."]}}